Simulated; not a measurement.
{"formula": "WRu2Ir", "space_group": "Amm2", "property": "Mössbauer parameters", "of": {"nucleus": "99Ru"}, "method": {"name": "r²SCAN", "program": "dft", "known_error": "In our tests its isomer shifts missed 11 measured ones by 0.06 mm/s on average, of a range of 1.9."}, "notes": ["The parameters are for atoms at rest. Velocities are for the γ ray of 89.4 keV. The coupling is eQVzz, for the excited level's tabulated quadrupole moment Q of +231 mb (Stone, IAEA, INDC(NDS)-0833, 2021). A site's number counts its element's sites in the structure's order.", "The isomer shift is against Ru metal, from the density at the nucleus by a straight line that is fitted to the measured shifts of 11 sites. Four of those are complex ions, which we calculated in salts of our own choice. We haven't compared this nucleus's calculated couplings with measured ones.", "Spin–orbit coupling is left out, which can move the gradients at and beside W and Ir. In our tests it moved some heavy elements' by next to nothing, and Bi's in Bi₂Se₃ by over half."], "structure": {"cell": {"a": 4.359, "b": 5.466, "c": 9.502}, "sites": [["W", "2a", 0, 0, 0], ["W", "2b", 0.5, 0, 0.3357], ["Ru", "2a", 0, 0, 0.5025], ["Ru", "2b", 0.5, 0, 0.8352], ["Ru", "4d", 0, 0.249, 0.7525], ["Ir", "4e", 0.5, 0.2488, 0.5851]], "relaxed_in": "r²SCAN", "starting_structure": "a calculated one from the Open Quantum Materials Database"}, "values": {"sites": {"Ru1": {"isomer_shift_mm_per_s": -0.03, "quadrupole_coupling_mm_per_s": -0.31, "Vzz_1e21_V_per_m2": -4.01, "asymmetry": 0.42, "Vzz_axis": "along a"}, "Ru2": {"isomer_shift_mm_per_s": -0.03, "quadrupole_coupling_mm_per_s": -0.35, "Vzz_1e21_V_per_m2": -4.47, "asymmetry": 0.2, "Vzz_axis": "along a"}, "Ru3": {"isomer_shift_mm_per_s": -0.01, "quadrupole_coupling_mm_per_s": -0.32, "Vzz_1e21_V_per_m2": -4.12, "asymmetry": 0.34, "Vzz_axis": "along a"}}, "mean_isomer_shift_mm_per_s": -0.02}, "ground_state": {"method": "r²SCAN", "program": "dft", "energy_above_hull_meV_per_atom": 15, "magnetic_order": "none"}, "notes_on_the_results": {"notes": ["By Löwdin's projections, Ru1's d orbitals hold 7.25 electrons, and dxy + dx²−y² − (dxz + dyz)/2 − dz² is +0.02, with z along the axis of Vzz; Ru2's d orbitals hold 7.25 electrons, and dxy + dx²−y² − (dxz + dyz)/2 − dz² is −0.04, with z along the axis of Vzz; Ru3's d orbitals hold 7.25 electrons, and dxy + dx²−y² − (dxz + dyz)/2 − dz² is 0.00, with z along the axis of Vzz. These counts move charge from anions to cations, so they compare only between sites with like neighbours, and to about 0.03 electron. A positive imbalance makes Vzz more positive, but uneven p orbitals, which aren't counted, often outweigh it.", "The remaining notes are on the crystal's structure and ground state.", "The crystal lies 15 meV per atom above another structure of this formula, one built by analogy with a form of WOs₂Ir, in space group Cmcm."]}, "run_times": {"this_property": ["r²SCAN single point with electric field gradients, 2 runs (8 atoms): 36 s (1,728 k-points) and 86 s (3,510 k-points) on 16 vCPUs (Intel Xeon).", "r²SCAN single point (8 atoms, 864 k-points): 96 s on 4 vCPUs (Intel Xeon).", "Together these used 39 vCPU-minutes."]}}